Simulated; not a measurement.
{"formula": "BaGaF5", "space_group": "C2/c", "property": "relaxed structure and formation energy", "method": {"name": "r²SCAN", "program": "dft", "known_error": "On oxides and halides in our tests, it missed measured formation enthalpies by 0.07 eV per atom and volumes by 1% on average. Its competing phases and elements may have used any of our builds. Put on one zero, their energies agreed within 0.13 meV per atom in nine of ten, but about one magnetic run in fifty ended in another state."}, "notes": ["DFT took every step of the relaxation. No distortion of lower symmetry was looked for, except any that an order of spins or orbitals brings, so the crystal may be unstable against one.", "The hull is built from a list of measured and predicted phases of these elements, in the same method. Most of those were relaxed by a learned potential and then loosely by DFT, which in a few left the potential's cell as it was.", "A label such as F1 counts that element's sites, in the structure's order.", "The formation energy is relative to bcc Ba, α-Ga and F₂ molecules.", "The gap of a halide in r²SCAN is typically 25 to 35% too narrow, by our tests."], "caution": "Some of these results are doubtful; see the notes after them.", "structure": {"cell": {"a": 9.382, "b": 6.707, "c": 8.035, "beta": 114}, "sites": [["Ba", "4e", 0, 0.4619, 0.25], ["Ga", "4a", 0, 0, 0], ["F", "4e", 0, 0.0459, 0.25], ["F", "8f", 0.0644, 0.2678, 0.0043], ["F", "8f", 0.2019, 0.087, 0.605]], "relaxed_in": "r²SCAN", "before_relaxation": {"source": "a calculated one from the Alexandria database", "space_group": "C2/c", "cell": {"a": 9.459, "b": 6.619, "c": 8.281, "beta": 114.4}, "sites": [["Ba", "4e", 0, 0.4678, 0.25], ["Ga", "4a", 0, 0, 0], ["F", "4e", 0, 0.043, 0.25], ["F", "8f", 0.0713, 0.2727, 0.0117], ["F", "8f", 0.2007, 0.0973, 0.6055]]}}, "values": {"formation_energy_eV_per_atom": -3.446, "energy_above_hull_meV_per_atom": 82, "cohesive_energy_eV_per_atom": 4.77, "band_gap_eV": 6.8, "gap_is_direct": false, "least_direct_gap_eV": 6.83, "density_g_per_cm3": 4.34, "volume_Å3_per_atom": 16.5, "magnetic_order": "none", "dimensions_of_bonding": 3, "is_polar": false, "nearest_neighbours_Å": {"Ga–F": 1.83, "Ba–F": 2.58}, "neighbours": {"Ba": "7 F at 2.58 to 2.79 Å", "Ga": "6 F (2 at 1.83, 2 at 1.89 and 2 at 2.03 Å) [GaF₆ octahedron, uneven bonds]", "F1": "2 Ga at 2.03 Å (163° apart) and 1 Ba at 2.79 Å", "F2": "1 Ga at 1.89 Å and 2 Ba at 2.61 and 2.63 Å", "F3": "1 Ga at 1.83 Å and 1 Ba at 2.58 Å"}, "shortest_distances_of_other_pairs_Å": {"Ba–Ga": 3.69}, "lowest_mixture_of_other_formulas": [{"formula": "GaF3", "space_group": "R-3c", "share_of_atoms": 0.571, "formation_energy_eV_per_atom": -2.903, "structure_is_from": "the Materials Project"}, {"formula": "BaF2", "space_group": "Fm-3m", "share_of_atoms": 0.429, "formation_energy_eV_per_atom": -4.183, "structure_is_from": "the Materials Project"}], "energy_above_that_mixture_meV_per_atom": 6, "lower_form_from_a_second_start": {"space_group": "C2/c", "cell": {"a": 9.022, "b": 5.945, "c": 8.299, "beta": 115.55}, "sites": [["Ba", "4e", 0, 0.4948, 0.25], ["Ga", "4a", 0, 0, 0], ["F", "4e", 0, 0.0204, 0.25], ["F", "8f", 0.1176, 0.2695, 0.0469], ["F", "8f", 0.1841, 0.1725, 0.6028]]}}, "measured": ["Measured on BaGaF5 (P212121): volume 14.02 Å³/atom (diffraction)."], "notes_on_the_results": {"notes": ["Through its 7 F, Ba shares edges with 2 Ba and 2 Ga, and corners with 4 Ga. Through its 6 F, Ga shares edges with 2 Ba, and corners with 4 Ba and 2 Ga (Ga–F–Ga 163°).", "Started from a learned potential's guess instead, DFT relaxes the crystal into another form, with space group C2/c and 14.34 Å³ per atom, which is 4 meV per atom lower.", "Neighbours in that form: Ba has 10 F at 2.63 to 3.15 Å [2 more F at 3.29 Å]. Ga has 6 F (2 at 1.82, 2 at 1.87 and 2 at 2.08 Å). F1 has 2 Ga at 2.08 Å (173° apart) and 2 Ba at 2.82 and 3.13 Å. F2 has 1 Ga at 1.87 Å and 2 Ba at 2.63 and 2.70 Å. F3 has 1 Ga at 1.82 Å and 2 Ba at 2.76 and 3.15 Å. The shortest Ba–Ga distance is 3.60 Å.", "The other values and the later notes are of the crystal, and not of that form.", "The crystal lies 82 meV per atom above another structure of this formula, a measured one (COD 1529817) in space group P2_12_12_1. That structure has a formation energy of −3.528 eV per atom and 13.9 Å³ per atom, and is listed with 28 atoms in its primitive cell. On its own mesh of k-points, that structure's gap is 7.1 eV in r²SCAN.", "No moments survive from a start with parallel spins.", "The band gap is indirect, from the zone-boundary point k = (1, 0, 0) to Γ. The least direct gap lies at Γ. Here k is in the reciprocal axes of the conventional cell."]}, "run_times": {"relaxation_and_ground_state": ["The learned potential PET-MAD, first guess at the structure, which DFT may not use (14 atoms): 16 s on 4 vCPUs (AMD EPYC).", "r²SCAN single point, 3 runs (14 atoms): from 14 s (48 k-points, spin-polarised) to 20 s (192 k-points) on 4 vCPUs, summing to 51 s.", "r²SCAN single point (14 atoms, 192 k-points): 8 s on 16 vCPUs (AMD EPYC).", "r²SCAN relaxation, 2 runs (14 atoms): 5 s (48 k-points, 2 steps) and 6 s (63 k-points, 7 steps) on 16 vCPUs (AMD EPYC).", "r²SCAN relaxation (14 atoms, 30 k-points, 5 steps): 12 s on 4 vCPUs (AMD EPYC).", "r²SCAN single point with band energies (14 atoms, 48 k-points, bands at 106 k-points): 7 s on 16 vCPUs (AMD EPYC).", "r²SCAN single point with band energies (14 atoms, 48 k-points, bands at 18 k-points): 12 s on 4 vCPUs (AMD EPYC).", "Together these used 13 vCPU-minutes."]}}